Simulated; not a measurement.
{"formula": "Tm2S3", "space_group": "Pnma", "property": "orbital make-up of the electronic states", "method": {"name": "r²SCAN, with Löwdin's projections of the states", "program": "our DFT code", "known_error": "In our tests on 61 crystals, our DFT code and VASP agreed within 0.05 eV on a centre and 1 point on a share nine times in ten, but another choice of orbitals often changes a share by 10 to 60% of itself, and typically moves a centre by 0.1 eV, or by 0.3 for an early metal's d and 0.7 for a metal's p."}, "notes": ["Our DFT code projects the states on free atoms' orbitals, made orthogonal by Löwdin's method, and our own script averages over energy, so counts and shares are approximate.", "A shell's centre is the mean energy of the middle 80% of its filled states, over all its element's atoms, and its marks are the means around their 10% and 90% points. Its count includes its share of the bonds, so a formally empty shell has one too.", "Energies are from the valence-band top, and states are counted down to −17 eV. A shell may have gaps between its marks, so its centre is a mean and needn't be a level. Weight in a distant band can pull a mark far out, and the centre too.", "The shares of the highest filled and the lowest empty state are means over any states that are degenerate with them. Those within 0.3 eV can differ, since a flatter band nearby can outweigh that state.", "The rest of the states lies in shells that aren't named, such as most elements' outer s, or in no orbital, as between the atoms. Most metals' empty p shells aren't projected on, so their neighbours' counts and shares take in part of that weight.", "The d shell of Tm is wide enough to take in part of the neighbours' states, so its weight in the filled states can be too high.", "The remaining notes are on the crystal's structure and ground state.", "A real form can lie above another if it is made at high pressure or temperature. DFT can also misrank two forms, as r²SCAN puts rutile above anatase, and hcp Co above bcc.", "Tm is calculated as trivalent, with its 4f electrons held in the core, so their moment and levels are left out. Its PAW file is pslibrary's, regenerated with an added f projector that was set by agreement with VASP.", "Tm's empty 4f level may really lie below the conduction band, and narrow the gap."], "caution": "The crystal's structure or ground state is in some doubt; see the notes after the results.", "values": {"filled_shells": {"Tm 5d": {"electrons_per_atom": 1.8, "centre_eV": null, "lower_mark_eV": null, "upper_mark_eV": -1.1}, "S 3p": {"electrons_per_atom": 4.7, "centre_eV": -2.47, "lower_mark_eV": -4.3, "upper_mark_eV": -0.8}}, "shares_within_0.3_eV_of_the_valence_band_top_percent": {"S 3p": 88, "Tm 5d": 9, "the rest": 3}, "shares_within_0.3_eV_of_the_conduction_band_bottom_percent": {"Tm 5d": 84, "S 3p": 9, "the rest": 7}, "shares_of_the_highest_filled_state_percent": {"S 3p": 90, "Tm 5d": 7, "the rest": 2}, "shares_of_the_lowest_empty_state_percent": {"Tm 5d": 87, "S 3p": 6, "the rest": 7}}, "structure": {"cell": {"a": 10.459, "b": 3.796, "c": 10.377}, "sites": [["Tm", "4c", 0.0106, 0.25, 0.1868], ["Tm", "4c", 0.1916, 0.25, 0.5038], ["S", "4c", 0.1185, 0.25, 0.9442], ["S", "4c", 0.2736, 0.25, 0.1937], ["S", "4c", 0.4537, 0.25, 0.8728]], "relaxed_in": "r²SCAN", "starting_structure": "a calculated one from the Materials Project"}, "ground_state": {"method": "r²SCAN", "program": "our DFT code", "energy_above_hull_meV_per_atom": 29, "magnetic_order_without_4f_moments": "none"}, "notes_on_the_results": {"notes": ["Part of Tm 5d lies far down, among the s bands, which pull its lower mark down to −12.1 eV, and can pull its centre too, which comes out at −3.97 eV, so neither is given as a value.", "The remaining notes are on the crystal's structure and ground state.", "The crystal lies 29 meV per atom above another structure of this formula, a measured one (COD 1537163) in space group Ia-3.", "At its size, the gap in r²SCAN is typically 20 to 40% too narrow, by our tests, and can be under half the real one."]}, "run_times": {"this_property": ["Our DFT code, r²SCAN single point with density of states (20 atoms, 72 k-points, 540-point k-mesh for the density of states): 44 s on 16 vCPUs (AMD EPYC)."]}}